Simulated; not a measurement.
{"formula": "BaPt4Bi12", "space_group": "Im-3", "property": "electric field gradients and quadrupole couplings", "method": {"name": "r²SCAN+rVV10", "program": "dft", "known_error": "These runs use's own PAW data, which differ from the ground state's."}, "notes": ["Spin–orbit coupling is left out, which can move the gradients at and beside Pt and Bi. In our tests it moved some heavy elements' by next to nothing, and Bi's in Bi₂Se₃ by over half.", "We haven't compared a gradient at Pt with measurement, so the known error doesn't cover it."], "caution": "Some of these results are doubtful; see the notes after them.", "values": {"sites": {"Ba": {"Vzz_1e21_V_per_m2": 0.0}, "Pt": {"Vzz_1e21_V_per_m2": 0.83, "asymmetry": 0.0}, "Bi": {"Vzz_1e21_V_per_m2": 10.1, "asymmetry": 0.6, "Vzz_axis": "at 65° to its shortest bond (to Pt)", "isotope": "209Bi", "quadrupole_coupling_size_MHz": 103, "highest_NQR_line_MHz": 16.6}}}, "structure": {"cell": {"a": 9.948}, "sites": [["Ba", "2a", 0, 0, 0], ["Pt", "8c", 0.25, 0.25, 0.25], ["Bi", "24g", 0, 0.1597, 0.3403]], "relaxed_in": "r²SCAN+rVV10", "starting_structure": "a calculated one from the Alexandria database"}, "ground_state": {"method": "r²SCAN+rVV10", "program": "dft", "energy_above_hull_meV_per_atom": 33, "magnetic_order": "none"}, "notes_on_the_results": {"notes": ["The gradients are for atoms at rest. Vzz is the tensor's principal value of largest size. A coupling is the size of eQVzz/h, for the isotope's tabulated quadrupole moment Q (Stone, IAEA, INDC(NDS)-0833, 2021, and for Bi arXiv:2503.19488).", "By Löwdin's projections in the DFT code, Bi's p orbital along the axis of Vzz holds 1.02 electrons, and the two across it 1.07 each on average. These counts move charge from anions to cations, so they compare only between sites with like neighbours, and to about 0.03 electron. In our tests an imbalance of under 0.2 electron followed the gradient poorly.", "The gradient at Pt is what is left of large parts that cancel.", "At Pt, a coarser mesh of k-points may change the gradient by up to a quarter, or by 0.04 × 10²¹ V/m² where it is small."]}, "run_times": {"this_property": ["r²SCAN+rVV10 single point with electric field gradients (17 atoms, 8×8×8 k-mesh): 50 s on 4 vCPUs (Intel Xeon).", "r²SCAN+rVV10 single point with electric field gradients on a coarser k-mesh as a check (17 atoms, 6×6×6 k-mesh): 58 s on 4 vCPUs (Intel Xeon).", "r²SCAN+rVV10 single point (17 atoms, 6×6×6 k-mesh): 14 s on 16 vCPUs (AMD EPYC).", "Together these used 11 vCPU-minutes."]}}